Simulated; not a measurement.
{"formula": "Cu2ZnGeS4", "space_group": "I-4", "property": "Pockels effect", "method": {"name": "r²SCAN perturbation theory for χ⁽²⁾, the Raman tensors, the Born charges and the vibrations at Γ, in a clamped cell at 0 K and at low optical frequency", "program": "The DFT code, with our own scripts for combining those by Veithen, Gonze and Ghosez's formula", "known_error": "In our tests on three crystals whose gaps in r²SCAN are under 1.5 eV, CdSe's r was 0.9 times the measured one, GaAs's 1.4 times, and CuCl's had the wrong sign."}, "notes": ["r is in Voigt's notation, with x, y and z along a, b and c. Symmetry gives the entries that aren't listed, and all change sign in the inverted crystal.", "Each largest value is over all polarisations of the light and directions of the field. The field's sense, which isn't given, is the one that makes r positive, and its parts' signs follow that.", "A field E changes the refractive index n by −n³rE/2.", "The remaining notes are on the crystal's structure and ground state.", "r²SCAN puts Cu's and Ag's filled d levels too high, so such a compound's gap is typically 0.6 to 1.1 eV too narrow, and can close."], "caution": "Some of these results are doubtful; see the notes after them.", "values": {"largest_r_pm_per_V": 3.76, "largest_n3r_pm_per_V": 88.4, "largest_n3r_over_the_permittivity_along_the_field_pm_per_V": 8.52, "of_the_largest_r": {"light_polarised": "at θ = 53° from z and φ = 32° from x", "field": "at θ = 59° from z and φ = 27° from x", "electrons_part_pm_per_V": 2.98, "ions_part_pm_per_V": 0.78, "clamped_permittivity_along_the_field": 10.4, "vibrations_that_give_most": [{"frequency_cm-1": 267, "part_pm_per_V": 0.88, "kinetic_energy": "78% on S and 14% on Cu"}, {"frequency_cm-1": 254, "part_pm_per_V": 0.56, "kinetic_energy": "76% on S and 14% on Cu"}, {"frequency_cm-1": 359, "part_pm_per_V": -0.41, "kinetic_energy": "73% on S and 27% on Ge"}]}, "r_pm_per_V": {"r41": 2.88, "r63": 2.73, "r51": 1.71, "r13": 1.35}, "electrons_parts_pm_per_V": {"r41": 2.16, "r63": 2.15, "r51": 1.44, "r13": 1.43}, "ions_parts_pm_per_V": {"r41": 0.72, "r63": 0.58, "r51": 0.27, "r13": -0.08}, "refractive_indices_for_light_polarised": {"across c": 2.868, "along c": 2.859}}, "measured": ["Measured: refractive index 2.65 (at 886 nm, variable-angle spectroscopic ellipsometry)."], "structure": {"cell": {"a": 5.307, "c": 10.524}, "sites": [["Cu", "2a", 0, 0, 0], ["Cu", "2c", 0, 0.5, 0.25], ["Zn", "2b", 0, 0, 0.5], ["Ge", "2d", 0, 0.5, 0.75], ["S", "8g", 0.2423, 0.2501, 0.8729]], "relaxed_in": "r²SCAN", "starting_structure": "a calculated one from the Materials Cloud three-dimensional crystals database, as copied in the data set Massive Atomic Diversity"}, "ground_state": {"method": "r²SCAN", "program": "dft", "energy_above_hull_meV_per_atom": 0, "magnetic_order": "none"}, "notes_on_the_results": {"notes": ["The electrons' response keeps r²SCAN's own gap, which is about 1.0 eV on its k-mesh, though a mesh can miss the band edges. The cell is clamped, as above its acoustic resonances, so the part that a piezoelectric strain adds is left out.", "The product n³r is largest for about the same light and field as r.", "The ratio of n³r to the clamped permittivity along the field is largest for about the same light and field as r.", "The k-points, the basis and the real-space grids leave an error of up to about 6% of the largest entry of χ⁽²⁾ or of the Raman tensors. That is the program's own bound, whose part from the k-points was 2 to 25 times the true error in our tests. Where copper's 3d shell is filled, it lies too high in r²SCAN, which tends to make the gap far too narrow, so the electrons' response may be several times too large."]}, "run_times": {"this_property": ["r²SCAN DFPT Raman tensors and χ⁽²⁾ with their ground state (8 atoms, 5×5×5 k-mesh, 640-point k-mesh for the field's response in a reduced basis): 62 min on 16 vCPUs (AMD EPYC).", "r²SCAN DFPT Γ-point phonons, permittivity and Born charges with their ground state (8 atoms, 144 k-points, 8×8×8 k-mesh for the field's response in a reduced basis): 5.2 min on 16 vCPUs (Intel Xeon).", "Together these used 18 vCPU-hours."]}}